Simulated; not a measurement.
{"property": "capture of carriers at a defect's level", "host": "β-Ga₂O₃", "formula": "Ga2O3", "space_group": "C2/m", "defect": "S on a site of O next to Sn on a site of Ga", "symbol": "S_O–Sn_Ga", "level": "(+2/+1)", "lies_on": "site 1 of O's 3 kinds (3 Ga at a mean 1.91 Å in the crystal) and site 2 of Ga's 2 kinds (6 O at a mean 2.00 Å in the crystal)", "series": ["Capture at the levels of S_O–Sn_Ga in β-Ga₂O₃", "Capture at the (+2/+1) level of S_O in β-Ga₂O₃, alone and with a neighbouring defect", "Capture at the (+2/+1) level of Sn_Ga in β-Ga₂O₃, alone and with a neighbouring defect"], "method": "Every value is calculated by DFT, and not measured, in our plane-wave PAW DFT code. Each is under its method's name: the screened hybrid HSE06; DD-r²SCAN, which is r²SCAN with a share of 1/ε∞ = 0.265 of unscreened exact exchange; the middle-range hybrid HISS; or plain r²SCAN, whose gap is too narrow. The cell has 170 sites, on r²SCAN's lattice, with one mean-value k-point and smooth cutoffs centred on 510 eV (HSE06 and HISS) and 540 eV (DD-r²SCAN and r²SCAN). Each charge's start came from a search of many sites, shapes and spins in r²SCAN and HSE06, on an earlier build. HSE06 relaxed those starts. To find two states that a downhill path joins, one charge's structure is then given the other charge and relaxed. Each method relaxed both states at those spins, and followed each along the line through the minima, with closed shells kept unpolarised. Lower electronic states were searched for at both minima's structures, and not at the other points. The points take a looser SCF tolerance than the default, which moved a test's energy by under 0.2 meV. Where the carrier leaves its orbital on the defect, the difference of the two curves is extended as a straight line. Levels have Kumagai and Oba's correction (Phys. Rev. B 89, 195205), and count from that method's own band edges. The ions beyond the cell are added, as a second vibration that a point charge displaces, to the relaxation energies, Huang–Rhys factors, light, barriers and cross-sections. Cross-sections follow Alkauskas, Yan and Van de Walle (Phys. Rev. B 90, 075202), on each method's anharmonic curves. All take HSE06's electron–phonon coupling with the bands within 26 meV of the edge, uncorrected for the cell's charge, and a point charge's Sommerfeld factor at HSE06's harmonic mean mass. That analysis is by our own code. There is no spin–orbit coupling, dispersion term, vibrational entropy or narrowing of the gap by vibrations.", "lab_check": {"result": "This kind missed most of the marks that were set before it was compared with measurements. Only its levels passed. The figures are HSE06's, mostly for Si, Ge and GaN, and no gate oxide or silicon nitride was checked.", "levels": "Passed in HSE06 and DD-r²SCAN, and missed in the other two. 55 of 57 were found, and missed by 0.13 eV on average (10% of the gap), and by up to 0.67. DD-r²SCAN's missed by 0.13, HISS's by 0.18 and r²SCAN's by 0.28. Differences within a host missed by 0.14 eV, which is 90% of their mean size, though those over 0.2 eV had the right sign in 93% of pairs. The only three in oxides (Ga₂O₃ and ZnO) were all about 0.4 eV too shallow (34 to 71% of their depth). HSE06's gaps of GaN and AlN are 8% too narrow, and the other hybrids' 5 to 16% too wide. Oxides' gaps may be further off.", "relaxation_energies": "Missed. 20 were too large by 0.17 eV on average (53% of the measured mean), as an offset and not a factor, and the other hybrids' were larger still. In GaN about 0.07 eV of that comes from how the measured ones are defined. Changes within a host were good to 28%, and those over 0.1 eV had the right sign in 96% of pairs. Ten phonon energies were 37% too low, largely as they leave out the ions beyond the cell.", "light": "Missed. All 16 energies were too low, by 0.45 eV on average (17%; DD-r²SCAN's missed by 12% and HISS's by 11%) and by up to 1.3 in ZnO, though changes over 0.2 eV within a host all had the right sign. Ten widths in GaN were within 11% on average, but their order was unreliable.", "cross_sections": "Missed badly. 30 of 44 got a value. The 16 that release under three times their relaxation energy were off by a median factor of 10, and by up to 10⁵. The other 14 were off by a median factor of about 6,000, and by up to 10¹⁰ or more, nearly all too low, as were all 7 at attractive centres.", "barriers": "Missed. The cross-sections' own had a value for only 11, which missed by 0.02 eV on average, or as much as their size. Of the 16 classical barriers on the curves, 8 were under 0.1 eV, and the rest were 0.12 to 2.3 eV. So a high barrier or a small cross-section here doesn't show that the real capture is slow."}, "known_error": "A random sample, of 69 levels of 25 defects, was repeated in HSE06 in a cell about twice as large, at one k-point. In gaps over 2 eV the levels moved by 0.3% of the gap on average, the relaxation energies by 1.5% of their mean and the barriers by 5% of theirs. In narrower gaps those were 1.3%, 7% and 27%, the last mostly in a few cases. Cross-sections typically moved under twofold, but at worst by over 10⁵ (in Ge). By the later, fuller set of those repeats, about one in nine distances between the minima, and one in seven Huang–Rhys factors, moved by 10% or more. Searching 26 crossings in all coordinates changed their barriers by about 20% of their mean, and lowered 5 by over 0.1 eV. In a small cell, VASP's HSE06 repeated 172 sums of the two relaxation energies to 0.3% of their mean in the wider gaps, and to 0.5% in the narrower. In one more it ended in another electronic state, and was 55% higher. A barrier that rests on an extended curve is rough. Searching 61 defects again, with three times the random moves, found a lower state at 7 of their 183 stable charges (4%).", "definitions": "Q is the mass-weighted distance along the straight line from the higher charge's minimum (x = 0) to the lower's (x = 1). A charge's relaxation energy is its energy at the other's structure above its own minimum. Its phonon energy is from the cell's curvature along Q about that minimum, and its Huang–Rhys factor counts the phonons in its relaxation. A barrier on the curves is the least classical energy at which the two states meet, with the carrier at its band's edge. Tunnelling or a crossing off the line can make a real activation energy far lower, and a repulsive centre's field adds to it. Marcus's is (released − λ)²/4λ, for the mean relaxation energy λ, where the two are within twofold. A capture is inverted if it releases more than the final charge's relaxation energy. Light's energies are vertical ones, between the level and that band's edge. They're given where they lie in the gap and both charges keep the carrier on the defect, and don't show that it glows. A width is at half height, for a Gaussian. It takes one vibration along the line for all those in the cell, and so is narrower than they would give wherever soft and stiff ones both take part. A cross-section is for direct capture by many phonons alone, into one final structure, and is the coefficient over √(3kT/m), with the density-of-states mass. It leaves out capture through excited or hydrogen-like states, other vibrations, Auger capture and light, so a real one can be far larger. The carrier is taken to be in its band, though many oxides trap holes by themselves. A host's atom between the sites, with an empty site beside it, has sometimes just swung aside by about 1 Å, with its bonds whole. A small v is a vacancy.", "notes_with_values_in_HSE06_unless_they_name_another_method": ["In this host HSE06 traps a hole with no defect, about 0.24 eV from its band's edge. So a defect binds one only by as much as its level is deeper than that.", "Some of these results are doubtful; see the notes after them."], "band_gap_eV": {"HSE06": 4.21, "DD-r²SCAN": 5.54, "HISS": 5.39, "r²SCAN": 3.02}, "level_above_valence_band_eV": {"HSE06": 0.57, "DD-r²SCAN": 1.19, "HISS": 1.02, "r²SCAN": -0.09}, "distance_between_the_minima_u½Å": {"HSE06": 2.64, "DD-r²SCAN": 2.72, "HISS": 2.74, "r²SCAN": 2.19}, "longest_move_of_an_atom_Å": {"HSE06": 0.26, "DD-r²SCAN": 0.27, "HISS": 0.29, "r²SCAN": 0.16}, "part_of_each_relaxation_energy_from_ions_beyond_the_cell_eV": 0.3, "states": [{"charge": 2, "net_spin_μB": 1, "structure_in_HSE06": "One S lies 0.56 Å from a 3-fold site of O, with 2 Ga at 2.24 to 2.34 Å, 3 O at 2.41 to 2.85 Å and 1 Sn at 2.48 Å. One Sn lies on a 6-fold site of Ga, with 5 O at 2.01 to 2.10 Å and 1 S at 2.48 Å. Those two atoms are 2.48 Å apart.", "relaxation_is_a_rough_one_from_an_extended_curve_in": "r²SCAN", "relaxation_energy_eV": {"HSE06": 0.87, "DD-r²SCAN": 0.97, "HISS": 1.01, "r²SCAN": 0.64}, "phonon_energy_meV": {"HSE06": 28, "DD-r²SCAN": 29, "HISS": 30, "r²SCAN": 24}, "Huang_Rhys_factor": {"HSE06": 24.0, "DD-r²SCAN": 27.0, "HISS": 27.0, "r²SCAN": 18.0}}, {"charge": 1, "net_spin_μB": 0, "structure_in_HSE06": "One S lies 0.48 Å from a 3-fold site of O, with 2 Ga at 2.21 to 2.30 Å, 1 Sn at 2.36 Å and 3 O at 2.76 to 2.85 Å. One Sn lies on a 6-fold site of Ga, with 5 O at 2.01 to 2.12 Å and 1 S at 2.36 Å. Those two atoms are 2.36 Å apart.", "relaxation_energy_eV": {"HSE06": 1.3, "DD-r²SCAN": 1.45, "HISS": 1.53, "r²SCAN": 0.82}, "phonon_energy_meV": {"HSE06": 36, "DD-r²SCAN": 38, "HISS": 39, "r²SCAN": 31}, "Huang_Rhys_factor": {"HSE06": 31.0, "DD-r²SCAN": 34.0, "HISS": 35.0, "r²SCAN": 21.0}}], "electron_capture": {"reaction": "S_O–Sn_Ga(+2) + e⁻ → S_O–Sn_Ga(+1)", "centre": "attractive", "energy_released_eV": {"HSE06": 3.64, "DD-r²SCAN": 4.35, "HISS": 4.37, "r²SCAN": 3.11}, "barrier_rests_on_an_extended_curve_in": "DD-r²SCAN and HISS", "Marcus's_barrier_eV": {"HSE06": 1.5, "DD-r²SCAN": 2.03, "HISS": 1.9, "r²SCAN": 1.96}, "emitted_light_eV": {"HSE06": 2.34, "DD-r²SCAN": 2.89, "HISS": 2.84, "r²SCAN": 2.29}, "its_width_at_0_K_eV": {"HSE06": 0.59, "DD-r²SCAN": 0.63, "HISS": 0.65, "r²SCAN": 0.49}, "absorbed_light_that_frees_the_carrier_eV": {"DD-r²SCAN": 5.32, "HISS": 5.38}, "doubts_on_the_cross_section": "An attractive centre often captures much faster through its hydrogen-like states.", "direct_multiphonon_cross_section_at_300_K_cm²": {"HSE06": 4.2e-23, "DD-r²SCAN": "under 1e-24", "HISS": "under 1e-24", "r²SCAN": "under 1e-24"}, "in_HSE06": {"coupling_eV_per_u½Å": 0.011, "coupling_taken_at": "S_O–Sn_Ga(+1)", "Sommerfeld_factor_at_300_K": 15.0, "coefficient_at_300_K_cm³_per_s": 9.3e-16, "cross_section_cm²": {"150 K": "under 1e-24", "450 K": 1.8e-21}, "its_activation_energy_near_300_K_eV": 0.23}}, "hole_capture": {"reaction": "S_O–Sn_Ga(+1) + h⁺ → S_O–Sn_Ga(+2)", "centre": "repulsive", "energy_released_eV": {"HSE06": 0.57, "DD-r²SCAN": 1.19, "HISS": 1.02, "r²SCAN": -0.09}, "barrier_rests_on_an_extended_curve_in": "r²SCAN", "barrier_on_the_curves_eV": {"HSE06": 0.04, "DD-r²SCAN": 0.02, "HISS": 0.0}, "Marcus's_barrier_eV": {"HSE06": 0.06, "DD-r²SCAN": 0.0, "HISS": 0.01, "r²SCAN": 0.23}, "emitted_light_eV": {"DD-r²SCAN": 0.22}, "absorbed_light_that_frees_the_carrier_eV": {"HSE06": 1.87, "DD-r²SCAN": 2.65, "HISS": 2.55, "r²SCAN": 0.73}, "doubts_on_the_cross_section": "A point charge overstates the repulsion of so heavy or weakly screened a carrier.", "direct_multiphonon_cross_section_at_300_K_cm²": {"HSE06": 1.3e-19, "DD-r²SCAN": 2.8e-19, "HISS": 4.9e-19, "r²SCAN": 3.3e-23}, "its_range_among_the_hybrids_in_decades": 0.6, "in_HSE06": {"coupling_eV_per_u½Å": 0.029, "coupling_taken_at": "S_O–Sn_Ga(+2)", "Sommerfeld_factor_at_300_K": 1.4e-05, "coefficient_at_300_K_cm³_per_s": 7.9e-13, "cross_section_cm²": {"150 K": 4e-21, "450 K": 6.8e-19}, "its_activation_energy_near_300_K_eV": 0.11}}, "agreement_between_methods": {"the_level_lies": {"in the gap's lower half": "HSE06, DD-r²SCAN and HISS", "outside the gap": "r²SCAN"}, "the_lower_barrier_on_the_curves_is": {"the hole's": "HSE06, DD-r²SCAN, HISS and r²SCAN"}, "the_electron's_capture_is": {"inverted": "HSE06, DD-r²SCAN, HISS and r²SCAN"}, "the_hole's_capture_is": {"not inverted": "HSE06 and r²SCAN", "inverted": "DD-r²SCAN and HISS"}, "range_of_λ_among_the_hybrids_as_percent_of_its_mean": 15}, "atoms_in_HSE06": {"orbital_that_takes_the_carrier": "By Löwdin's projections at x = 0.5 and one k-point, which can make like atoms differ, it has 40% on S1 (mostly p) and 30% on O6 (mostly p), and 3% on the half of the atoms that is furthest from the defect.", "bonds_and_near_distances_that_change_most_Å_from_+2_to_+1": ["S1–O6 2.41 → 2.76", "Ga4–O6 2.155 → 1.913", "S1–Sn1 2.479 → 2.358", "Ga3–O6 2.018 → 1.947", "Ga3–O10 2.013 → 2.078", "Ga4–O9 2.047 → 2.095", "Ga4–O8 1.969 → 2.014"], "columns": "atom | place at x = 0, in Å from the defect's middle | move to x = 1, in Å | moments at x = 0 and 1, in μB | Bader charges likewise", "nearest_atoms": ["S1 | 0.40 -0.90 -0.76 | -0.01 0.11 0.10 | 0.39 0.00 | -0.70 -0.97", "Sn1 | -0.40 0.90 0.76 | -0.04 0.00 0.01 | 0.04 0.00 | 2.50 2.47", "O1 | -2.35 0.81 0.28 | -0.05 0.03 0.03 | 0.02 0.00 | -1.32 -1.34", "O2 | -0.07 2.43 -0.51 | -0.02 0.02 0.01 | 0.01 0.00 | -1.32 -1.33", "O3 | -0.57 2.39 2.13 | -0.01 0.01 0.01 | 0.00 0.00 | -1.34 -1.34", "O4 | 1.57 0.88 1.39 | -0.01 0.02 0.03 | 0.00 0.00 | -1.34 -1.34", "O5 | -0.56 -0.71 2.10 | 0.00 0.01 0.05 | 0.02 0.00 | -1.33 -1.34", "Ga1 | -0.68 -0.72 -2.72 | 0.04 0.02 0.12 | 0.01 0.00 | 1.89 1.86", "Ga2 | -0.44 -2.42 0.80 | 0.00 0.04 -0.02 | 0.01 0.00 | 1.97 1.95", "O6 | 2.30 -2.09 -1.62 | 0.17 -0.14 -0.12 | 0.38 0.00 | -1.11 -1.33", "O7 | 2.42 0.86 -1.73 | 0.04 -0.01 -0.01 | 0.02 0.00 | -1.33 -1.34", "Ga3 | 2.75 -0.63 -2.94 | 0.00 -0.06 0.04 | 0.00 0.00 | 2.06 2.05", "O8 | 0.82 -3.70 -3.54 | 0.01 -0.02 -0.02 | 0.00 0.00 | -1.34 -1.35", "Ga4 | 2.69 -3.76 -2.92 | 0.04 0.02 0.04 | 0.01 0.00 | 2.05 2.05", "O9 | 2.89 -2.21 -4.24 | 0.00 0.00 -0.06 | 0.01 0.00 | -1.34 -1.34", "O10 | 2.90 0.84 -4.31 | 0.00 -0.01 0.00 | 0.00 0.00 | -1.34 -1.34"]}, "curves_in_HSE06": {"columns": "x | Q in u½Å | the cell's energy in eV above its own minimum, of S_O–Sn_Ga(+2) | of S_O–Sn_Ga(+1). Brackets mark a point that the curve leaves out, as one charge's electrons are changing their state there or before it, and a dash one that wasn't obtained.", "points": ["-1.88 | -4.96 | 2.526 | (6.226)", "-1.39 | -3.65 | 1.400 | (5.015)", "-0.93 | -2.44 | 0.611 | 3.497", "-0.47 | -1.23 | 0.151 | 2.099", "0.00 | 0.00 | 0.000 | 1.003", "0.25 | 0.66 | 0.040 | 0.574", "0.50 | 1.32 | 0.157 | 0.260", "0.75 | 1.98 | 0.340 | 0.066", "1.00 | 2.64 | 0.573 | 0.000", "1.36 | 3.60 | (0.986) | 0.152", "1.72 | 4.53 | (1.524) | 0.621", "2.06 | 5.42 | – | 1.427", "2.39 | 6.30 | – | 2.636"]}, "host_crystal": {"primitive_cell_Å": ["0.0000 3.0398 0.0000", "-1.3888 0.0000 5.6410", "6.1283 -1.5199 0.0022"], "supercell_matrix": [[-2, -2, -1], [-4, 1, 0], [1, -1, -2]], "nearest_image_Å": 12.6, "means_over_directions_in_r²SCAN": {"optical_permittivity": 3.78, "static_permittivity": 11.0, "mean_longitudinal_optical_phonon_meV": 80}, "masses_of_one_band_and_valley_in_HSE06": {"electron": {"density_of_states": 0.27, "harmonic_mean": 0.27}, "hole": {"density_of_states": 3.7, "harmonic_mean": 3.6}}}, "notes_on_the_results": {"notes_with_values_in_HSE06_unless_they_name_another_method": ["S_O–Sn_Ga(+2) is never the lowest charge (a negative U), by at least 0.59 eV: +3 and +1 are equal at 1.16 eV from the valence band's edge.", "In the search for starts this pair at +2 and +1 lay above its separated parts at every Fermi level, so there it isn't bound, and would last only while they can't move.", "In r²SCAN the level lies outside the gap, so one of the two charges would give up its carrier to a band."]}, "run_times": ["HSE06 relaxation and search for lower electronic states in our DFT code, 2 runs (170 atoms): 22 to 29 s each on one H100.", "HSE06 relaxation and search for lower electronic states in our DFT code (170 atoms): 500 s on 32 vCPUs (AMD EPYC 9755).", "HSE06 in our DFT code: both charges' relaxations, the points of both curves, and the searches for lower electronic states (170 atoms): 221 s on one H100.", "HSE06 relaxation of the perfect supercell, and band edges in the primitive cell, in our DFT code (170 atoms): 19 s on one H200.", "HSE06 electron–phonon couplings with the band edges in our DFT code (170 atoms): 175 s on one H100.", "DD-r²SCAN in our DFT code: both charges' relaxations, the points of both curves, and the searches for lower electronic states (170 atoms): 283 s on one H100.", "DD-r²SCAN relaxation of the perfect supercell, and band edges in the primitive cell, in our DFT code (170 atoms): 17 s on one H200.", "HISS in our DFT code: both charges' relaxations, the points of both curves, and the searches for lower electronic states (170 atoms): 320 s on one H100.", "HISS relaxation of the perfect supercell, and band edges in the primitive cell, in our DFT code (170 atoms): 51 s on one H200.", "r²SCAN in our DFT code: both charges' relaxations, the points of both curves, and the searches for lower electronic states (170 atoms): 885 s on 32 vCPUs (Intel Xeon 6975P-C).", "r²SCAN relaxation of the perfect supercell, and band edges in the primitive cell, in our DFT code (170 atoms): 20 s on 32 vCPUs (AMD EPYC)."]}